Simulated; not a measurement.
{"formula": "RbSi", "space_group": "P-43n", "property": "relaxed structure and formation energy", "method": {"name": "r²SCAN", "program": "dft", "known_error": "On alloys and other crystals with few anions or none in our tests, it missed measured formation enthalpies by 0.05 eV per atom and volumes by 1.5% on average. Its competing phases and elements may have used any of our builds. Put on one zero, their energies agreed within 0.13 meV per atom in nine of ten, but about one magnetic run in fifty ended in another state."}, "notes": ["A learned potential took the relaxation's first steps, and DFT finished it. No distortion of lower symmetry was looked for, except any that an order of spins or orbitals brings, so the crystal may be unstable against one.", "The hull is built from a list of measured and predicted phases of these elements, in the same method. Most of those were relaxed by a learned potential and then loosely by DFT, which in a few left the potential's cell as it was.", "A label such as Rb1 counts that element's sites, in the structure's order.", "The formation energy is relative to bcc Rb and diamond Si.", "The gap in r²SCAN is typically 20 to 30% too narrow, by our tests."], "caution": "Some of these results are doubtful; see the notes after them.", "values": {"formation_energy_eV_per_atom": -0.127, "energy_above_hull_meV_per_atom": 0, "cohesive_energy_eV_per_atom": 2.84, "band_gap_eV": 1.7, "gap_is_direct": true, "least_direct_gap_eV": 1.7, "density_g_per_cm3": 2.69, "volume_Å3_per_atom": 35.11, "magnetic_order": "none", "dimensions_of_bonding": 3, "is_polar": false, "nearest_neighbours_Å": {"Si–Si": 2.41, "Rb–Si": 3.46}, "neighbours": {"Rb1": "6 Si (3 at 3.57 and 3 at 3.80 Å) and 6 Rb (3 at 3.78 and 3 at 4.33 Å)", "Rb2": "6 Si at 3.46 to 3.79 Å and 5 Rb at 3.78 to 4.34 Å", "Si1": "3 Si at 2.41 Å and 6 Rb (3 at 3.57 and 3 at 3.69 Å)", "Si2": "3 Si (2 at 2.41 and 1 at 2.43 Å) and 6 Rb at 3.46 to 3.80 Å"}, "lowest_mixture_of_other_formulas": [{"formula": "Rb", "share_of_atoms": 0.5}, {"formula": "Si", "share_of_atoms": 0.5}], "energy_above_that_mixture_meV_per_atom": -127}, "measured": ["Measured at an unlisted temperature: a = 13.042 Å (Zeitschrift für Kristallographie - New Crystal Structures 220, 525, 2005; COD 8102922). The relaxed volume is 1.3% larger. In the measured cell, the relaxed fractional coordinates put every atom within 0.04 Å of its measured place.", "Measured: volume 34.66 Å³/atom (293 K, diffraction)."], "structure": {"cell": {"a": 13.097}, "sites": [["Rb", "8e", 0.1668, 0.1668, 0.1668], ["Rb", "24i", 0.0648, 0.1407, 0.6637], ["Si", "8e", 0.4348, 0.4348, 0.4348], ["Si", "24i", 0.0602, 0.4295, 0.6856]], "relaxed_in": "r²SCAN", "before_relaxation": {"source": "a measured one from the Crystallography Open Database", "space_group": "P-43n", "cell": {"a": 13.042}, "sites": [["Rb", "8e", 0.1683, 0.1683, 0.1683], ["Rb", "24i", 0.0636, 0.141, 0.6645], ["Si", "8e", 0.4345, 0.4345, 0.4345], ["Si", "24i", 0.0603, 0.4287, 0.6851]]}}, "notes_on_the_results": {"notes": ["Another structure of this formula, one from the Materials Project in space group I4_1/acd, lies 13 meV per atom above the crystal.", "Not all of this formula's structures in our list were calculated, and another may lie nearer to the crystal in energy than the one that is 13 meV per atom higher.", "The relaxed crystal is itself among the listed phases, one from the Materials Project, and the Materials Project or the COD lists a sample in its space group.", "No moments survive from a start with parallel spins.", "The band gap is direct, at X. The valence bands are as high at M, to within 0.01 eV."]}, "run_times": {"relaxation_and_ground_state": ["The learned potential PET-MAD, first guess at the structure, which DFT may not use (64 atoms): 14 s on 4 vCPUs (AMD EPYC).", "r²SCAN single point (64 atoms, 4 k-points, spin-polarised): 16 s on 16 vCPUs (AMD EPYC).", "r²SCAN relaxation, 2 runs (64 atoms): 21 s (4 k-points, 5 steps) and 25 s (3×3×3 k-mesh, 2 steps) on 16 vCPUs (AMD EPYC).", "r²SCAN single point with band energies, 2 runs (64 atoms, 4 k-points, bands at 8 k-points): 31 to 36 s each on 16 vCPUs.", "Together these used 35 vCPU-minutes."]}}